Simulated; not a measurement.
{"film": "amorphous In–Ga–Zn oxide (In:Ga:Zn = 5:1:6)", "defect": "an oxygen vacancy", "method": "Plane-wave PAW DFT in VASP 6.6.1, with the potentials In_d, Ga_d_GW, Zn, O and H, at 450 eV, in a periodic amorphous cell of about 72 metal atoms, made self-consistent at the one k-point (¼, ¼, ¼). Each run begins with a rough one in PBEsol, which in a charged cell gives a BRMIX warning, as it starts from neutral atoms. Every run is a single point at a structure that r²SCAN relaxed in our DFT code, in a cell that a learned potential had quenched. A defect's structure is a minimum from a search about one site. It needn't be the lowest there, nor its charge the stable one. The cell has one defect for about 100 O, and a uniform background cancels any charge. Its O are matched to the perfect film's by the least movement, which also names any vacant site, and a distance from the defect is from the nearest of that site and its H. The O K edge is the absorption of X-rays by one O's 1s electron, in the dipole approximation, as the mean of three polarisations. The cell is made self-consistent, without spin, with a whole 1s electron or half of one taken from that O and from the cell, in the meta-GGA r²SCAN or LAK. With that density held, the empty levels are found at four special k-points. A line's energy is its level, plus the cost in total energy of the whole hole in the same functional, plus one constant for each method, which puts crystalline ZnO's highest peak at 537.6 eV, the median of seven published spectra, which span 1.1 eV. Lines are Gaussians, 1 eV wide at half height, and there are no vibrations or excitations of a second electron. Everything is for 528 to 548 eV. The edge is where the cross-section first reaches 0.25 Mb, the mean energy is weighted by it, and a peak is a maximum that stands out by 3% of the highest. An initial-state shift is the depth of r²SCAN's 1s level with no hole, less the mean in the perfect cell. For that, the levels of the half of the atoms that lie furthest from the defect are aligned with the perfect cell's. The O is the hydroxyl's, or at a vacancy the one within 4 Å whose level the vacancy changes most, up or down. It's compared with the O at the same site of the perfect film. A film's spectrum would be the mean over all its O. In, Ga and Zn count as bonded to O within 2.65, 2.35 and 2.5 Å, and to H within 2.45, 2.2 and 2.25, and H to O within 1.3.", "film's_making": "The film is modelled by 7 cubic, periodic and stoichiometric cells of 162 atoms, with no surface and no hydrogen of their own. A learned potential cooled each from a melt, at 10 K/ps from 1,900 to 700 K, at no pressure. 1 more of this film's cells was dropped for beginning to crystallise. r²SCAN relaxed the cells to zero pressure, though a cube keeps a shear stress of about 1 GPa, and aged them: it put a vacancy (neutral, and +2) or a proton at each O, or a hydride beside each metal atom, relaxed, undid that and relaxed again, and kept any form that was over 0.04 eV lower with no O–O or metal–metal bond. A wider search can still find lower ones. A sputtered or ALD film isn't made so, and its structure may differ.", "known_errors": "At three sites in r²SCAN with a whole hole, a 3×3×3 mesh in place of the four k-points changed the cross-section by 1% on average, and moved the edge and peaks by at most 0.1 eV, though a faint peak can come or go. No larger cell was tried, and no second code has repeated a spectrum.", "lab_check": "Six measured peaks of crystalline β-Ga₂O₃, In₂O₃ and Mg(OH)₂ were compared with our nearest ones. On the scale that we had fixed beforehand, from the highest peaks of ZnO and MgO, r²SCAN's with a whole hole were 1.0 eV off on average, or 30% of the peaks' spacing, which misses our bar of 15%. That matched different peaks of MgO, so after seeing the spectra we set the scale here on ZnO alone. On it the miss is 0.5 eV (15%) with a whole hole in either functional, which is no fresh test. Half a hole does as well on the oxides, but gives no separate first peak in the hydroxide. The heights weren't checked, and we found no measured spectrum of a film like these or of a defect.", "series": "O K edges: oxygen vacancies in amorphous In–Ga–Zn oxide (In:Ga:Zn = 5:1:6)", "cell": {"name": "cell 1, site 149", "atoms_with_no_defect": "In30 Ga6 Zn36 O90", "side_Å": 12.66, "film's_density_g/cm³": 6.14}, "charge": "0", "metals_about_the_vacant_site_in_the_perfect_film": "In2Zn2", "atoms_within_4_Å_of_the_defect_or_described_below,_by_their_numbers_in_this_cell,_xyz_in_Å": "the vacant site: 0.00 0.00 0.00; Zn 40: 0.57 -2.02 0.09; In 25: -1.88 -0.69 -1.07; O 82: 2.04 -0.90 -0.59; Zn 61: -0.53 -0.03 2.28; O 143: -2.14 -0.25 0.99; In 26: 1.96 1.17 -0.90; O 129: -1.25 -2.62 -0.12; O 90: 0.91 0.87 -2.63; Zn 58: -2.04 2.01 0.62; O 115: -2.25 1.46 -1.33; O 88: 2.07 2.06 1.01; O 121: -0.91 1.87 2.31; O 133: 1.31 0.03 3.14; Zn 39: -0.84 1.79 -2.79; O 113: 1.47 -2.70 1.65; Zn 63: 1.81 -1.87 -2.34; O 92: -0.88 -1.79 3.06; Zn 42: 2.89 0.82 2.35; Zn 51: 3.16 -1.98 0.82; O 94: 1.19 -3.46 -1.28; In 13: -2.30 -2.76 1.70", "about_this_form": ["In r²SCAN this form's highest filled level lies over the conduction edge or within 0.3 eV of it, so in a larger cell the band may take its electrons."], "O": "atom 82", "is": "the most changed O within 4 Å", "neighbours_(and_how_many_O_each_metal_has)": "Zn at 1.96 Å (4 O), Zn at 2.02 Å (4 O), In at 2.09 Å (4 O), Zn at 2.10 Å (4 O)", "from_the_defect_Å": 2.3, "in_the_perfect_film": "Zn at 1.97 Å (4 O), Zn at 2.02 Å (4 O), In at 2.11 Å (5 O), Zn at 2.12 Å (5 O)", "moved_from_there_Å": 0.45, "initial-state_shift_in_r²SCAN_eV": 0.48, "of_which_the_change_from_the_perfect_film_eV": 0.75, "absorption_in_the_perfect_film": {"cross-section_in_Mb_at_every_0.5_eV_from_528_eV": {"r²SCAN, whole hole": "0.00 0.00 0.00 0.00 0.01 0.03 0.10 0.22 0.38 0.55 0.78 0.98 0.99 0.85 0.72 0.64 0.53 0.55 0.71 0.84 0.82 0.72 0.60 0.53 0.54 0.60 0.61 0.59 0.59 0.58 0.55 0.43 0.34 0.33 0.30 0.27 0.28 0.30 0.29 0.31 0.36", "r²SCAN, half a hole": "0.00 0.00 0.00 0.01 0.04 0.08 0.17 0.27 0.36 0.52 0.79 1.02 1.02 0.92 0.82 0.66 0.58 0.69 0.90 1.01 0.97 0.85 0.72 0.64 0.67 0.71 0.72 0.73 0.76 0.80 0.67 0.51 0.47 0.41 0.34 0.34 0.35 0.32 0.33 0.38 0.43", "LAK, whole hole": "0.00 0.00 0.00 0.00 0.01 0.04 0.12 0.25 0.40 0.57 0.80 0.97 0.94 0.79 0.66 0.60 0.51 0.55 0.71 0.82 0.80 0.68 0.56 0.50 0.51 0.58 0.60 0.58 0.58 0.57 0.53 0.42 0.33 0.32 0.29 0.26 0.28 0.29 0.28 0.30 0.35"}, "peaks_in_eV_(and_Mb)": {"r²SCAN, whole hole": "533.7 (1.01), 537.6 (0.85), 540.8 (0.61)", "r²SCAN, half a hole": "533.7 (1.05), 537.6 (1.02), 542.4 (0.80)", "LAK, whole hole": "533.6 (0.98), 537.6 (0.83), 540.8 (0.61)"}, "edge_eV": {"r²SCAN, whole hole": 531.59, "r²SCAN, half a hole": 531.38, "LAK, whole hole": 531.5}, "mean_energy_eV": {"r²SCAN, whole hole": 538.48, "r²SCAN, half a hole": 538.69, "LAK, whole hole": 538.45}}, "absorption_with_the_defect": {"cross-section_in_Mb_at_every_0.5_eV_from_528_eV": {"r²SCAN, whole hole": "0.00 0.00 0.00 0.00 0.01 0.05 0.15 0.33 0.47 0.57 0.71 0.80 0.83 0.85 0.74 0.58 0.57 0.62 0.66 0.75 0.83 0.80 0.69 0.57 0.53 0.54 0.55 0.55 0.52 0.51 0.53 0.51 0.43 0.37 0.34 0.30 0.27 0.28 0.27 0.27 0.32", "r²SCAN, half a hole": "0.00 0.00 0.00 0.02 0.08 0.17 0.30 0.44 0.53 0.64 0.75 0.84 0.96 0.90 0.71 0.65 0.67 0.69 0.79 0.93 0.99 0.93 0.79 0.68 0.66 0.65 0.65 0.65 0.66 0.70 0.69 0.58 0.49 0.45 0.38 0.34 0.33 0.30 0.30 0.34 0.40", "LAK, whole hole": "0.00 0.00 0.00 0.00 0.01 0.06 0.19 0.36 0.47 0.58 0.71 0.79 0.81 0.80 0.66 0.54 0.55 0.60 0.65 0.74 0.79 0.75 0.64 0.54 0.51 0.52 0.53 0.53 0.50 0.50 0.52 0.50 0.42 0.36 0.33 0.29 0.28 0.28 0.26 0.27 0.32"}, "peaks_in_eV_(and_Mb)": {"r²SCAN, whole hole": "534.4 (0.86), 538.1 (0.83), 540.8 (0.55)", "r²SCAN, half a hole": "534.1 (0.97), 538.0 (0.99), 542.7 (0.71)", "LAK, whole hole": "534.2 (0.81), 538.0 (0.79), 541.1 (0.53)"}, "edge_eV": {"r²SCAN, whole hole": 531.28, "r²SCAN, half a hole": 530.81, "LAK, whole hole": 531.17}, "mean_energy_eV": {"r²SCAN, whole hole": 538.48, "r²SCAN, half a hole": 538.49, "LAK, whole hole": 538.44}}, "change_from_the_perfect_film_eV": {"edge": {"r²SCAN, whole hole": -0.3, "r²SCAN, half a hole": -0.57, "LAK, whole hole": -0.33}, "mean energy": {"r²SCAN, whole hole": -0.01, "r²SCAN, half a hole": -0.21, "LAK, whole hole": 0.0}}, "run_times": ["r²SCAN ground state, with core levels and field gradients, in VASP, 2 runs (161 to 162 atoms): 729 to 756 s each on 16 vCPUs (AMD EPYC).", "r²SCAN single point with a core hole, and its absorption at that density, in VASP, 2 runs (161 to 162 atoms): 1,126 to 2,847 s each on 16 vCPUs (AMD EPYC).", "r²SCAN single point with half a core hole, and its absorption at that density, in VASP, 2 runs (161 to 162 atoms): 1,666 to 2,681 s each on 16 vCPUs (AMD EPYC).", "LAK single point with a core hole, and its absorption at that density, in VASP, 2 runs (161 to 162 atoms): 1,964 to 2,516 s each on 16 vCPUs (AMD EPYC).", "LAK ground state, with core levels and field gradients, in VASP, 2 runs (161 to 162 atoms): 500 to 892 s each on 16 vCPUs (AMD EPYC)."]}